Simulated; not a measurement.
{"formula": "Tl6SI4", "space_group": "P4/mnc", "property": "relaxed structure and ground state", "method": {"name": "r²SCAN+D4", "program": "dft", "in_general": "The crystal is relaxed with density functional theory in a plane-wave PAW code, using r²SCAN+D4, with spin. That is r²SCAN, a meta-GGA functional, with the D4 correction for dispersion forces. DFT starts from a learned potential's guess (PET-MAD or PET-OMat) where that lies near the starting structure, and from the starting structure too where the guess goes far. A few collinear magnetic orders are tried wherever a moment survives, and the relaxation keeps the starting symmetry unless such an order lowers it. All this is at 0 K, for perfectly ordered crystals, without zero-point energy, spin–orbit coupling or a Hubbard U. D4 adds an attraction between pairs of atoms, whose strength goes by their elements, their numbers of neighbours and their estimated charges, and a term for triples. For many elements the pairs' strength can change abruptly with the number of neighbours, which put steps of up to 40 meV per atom in the energies of their measured crystals as we scaled the cells. Such steps turned up with Be, Na, Mg, K, Ca, Cr, Mn, Fe, Co, Ni, Rb, Sr, Tc, Ru, Pd, In, Sn, Cs, Ba, Eu, Re, Os, Tl and Pb, though seldom with some of them. Smaller ones, of up to about 7 meV per atom, also turned up with some of the other elements, most often Mo and W.", "caveats": ["Spin–orbit coupling, which is left out, may narrow this gap. In our tests on 202 insulators with thallium, pooled over methods from PBE and r²SCAN to hybrids and G₀W₀, it took 0.15 eV off the gap in the median, and up to 1.0."]}, "notes": ["The dispersion term of r²SCAN+D4 can change abruptly with an atom's number of neighbours. As we scaled measured crystals' cells, this put steps of up to 13 meV per atom in the energies of some with Tl. We didn't check this crystal or its elements' references for such a step. One could make its cell and energy wrong."], "structure": {"cell": {"a": 9.365, "c": 9.81}, "sites": [["Tl", "4e", 0, 0, 0.2952], ["Tl", "8h", 0.1091, 0.3062, 0], ["S", "2a", 0, 0, 0], ["I", "8g", 0.1608, 0.6608, 0.25]], "relaxed_in": "r²SCAN+D4", "starting_structure": "a measured one from the Crystallography Open Database", "before_relaxation": {"space_group": "P4/mnc", "cell": {"a": 9.176, "c": 9.588}, "sites": [["Tl", "4e", 0, 0, 0.2984], ["Tl", "8h", 0.1076, 0.3101, 0], ["S", "2a", 0, 0, 0], ["I", "8g", 0.1623, 0.6623, 0.25]]}}, "values": {"volume_Å3_per_atom": 39.11, "density_g_per_cm3": 6.82, "formation_energy_eV_per_atom": -0.681, "band_gap_eV": 2.01, "least_direct_gap_eV": 2.01, "magnetic_order": "none"}, "measured": ["Measured at an unlisted temperature: a = 9.176 Å and c = 9.588 Å (Nguyen et al., Chemistry of Materials, 2013; COD 4001792). The relaxed volume is 6.6% larger. In the measured cell, the relaxed fractional coordinates put every atom within 0.04 Å of its measured place."], "notes_on_the_results": {"notes": ["Relaxed Tl₆SI₄: space group P4/mnc, 22 atoms in the primitive cell, 39.11 Å³ per atom, 6.82 g/cm³", "Neighbours: Tl1 has 1 S at 2.90 Å and 4 I at 3.54 Å. Tl2 has 1 S at 3.04 Å, 6 I (2 at 3.53, 2 at 3.54 and 2 at 4.16 Å) and 5 Tl (1 at 4.17, 2 at 4.20 and 2 at 4.30 Å). S has 6 Tl (2 at 2.90 and 4 at 3.04 Å). I has 8 Tl (2 at 3.53, 4 at 3.54 and 2 at 4.16 Å).", "Formation energy: −0.681 eV per atom, from hcp Tl (space group P6_3/mmc), orthorhombic S₈ (space group Fddd) and solid I₂ (space group Cmce).", "Magnetism: no moments survive from a start with parallel spins.", "Band gap (r²SCAN+D4): 2.01 eV, direct, at Γ. Spin–orbit coupling, which is left out, may narrow this gap. In our tests on 202 insulators with thallium, pooled over methods from PBE and r²SCAN to hybrids and G₀W₀, it took 0.15 eV off the gap in the median, and up to 1.0."]}, "run_times": {"this_calculation": ["r²SCAN+D4 single point (22 atoms, 3×3×3 k-mesh, spin-polarised): 25 s on 4 vCPUs (AMD EPYC).", "r²SCAN+D4 relaxation, 2 runs (22 atoms): 15 s (3×3×3 k-mesh, 7 steps) and 16 s (54 k-points, 2 steps) on 16 vCPUs.", "r²SCAN+D4 single point with band energies (22 atoms, 3×3×3 k-mesh, bands at 52 k-points): 26 s on 16 vCPUs (Intel Xeon).", "r²SCAN+D4 single point with band energies (22 atoms, 3×3×3 k-mesh, bands at 5 k-points): 14 s on 4 vCPUs (AMD EPYC).", "Together these used 18 vCPU-minutes."]}}